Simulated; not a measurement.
{"formula": "Mo3CrGa2C2", "space_group": "P3m1", "property": "magnetocrystalline anisotropy and orbital moments", "method": {"name": "r²SCAN with spin–orbit coupling, in the projected form, by second variation, summed by tetrahedra", "program": "dft", "known_error": "On 20 ferromagnetic metals in our tests, given their measured structures and orders, it had the measured easy direction for 16 and the anisotropy constant within a factor of two for 10, but another order can reverse its sign. r²SCAN has no unique form for spins that can tilt. On 60 random magnets with small cells, in the DFT code but with smearing, older PAW data and coarser k-meshes, the spin–orbit part in its multicollinear form, which we trust less, differed from the projected form's by a median of 21%, and had the other sign for 6. In the projected form, second variation came within 10% of self-consistent runs for 56 of the 58 of those that had both."}, "notes": ["The anisotropy is for 0 K, and includes the dipolar energy. We haven't tested the orbital moments against measurements.", "An element's sites are numbered as they come in the structure.", "The remaining notes are on the crystal's structure and ground state.", "r²SCAN puts the magnetic metals Cr, Fe and Co too low in energy beside many of their compounds, so one that has been made can seem unstable, most of all where that element is among its competing phases.", "r²SCAN can give a metal moments that are too large, or that the real one lacks, and can choose the wrong order."], "caution": "Some of these results are doubtful; see the notes after them.", "values": {"anisotropy_constant_MJ_per_m3": -0.15, "anisotropy_energy_meV_per_magnetic_atom": -0.1, "easy_plane_at_right_angles_to": "c", "direction_is_clear_of_the_k_point_error": true, "field_that_turns_it_out_of_the_plane_T": 1.5, "spin_magnetisation_T": 0.27, "orbital_moments_μB": {"spins along c": {"Mo1": -0.006, "Cr": -0.002}, "spins along a": {"Mo1": 0.003, "Cr": 0.004}}}, "structure": {"cell": {"a": 3.029, "c": 13.014}, "sites": [["Mo", "1a", 0, 0, 0], ["Mo", "1a", 0, 0, 0.3229], ["Mo", "1b", "1/3", "2/3", 0.505], ["Cr", "1b", "1/3", "2/3", 0.83], ["Ga", "1a", 0, 0, 0.6688], ["Ga", "1b", "1/3", "2/3", 0.1615], ["C", "1c", "2/3", "1/3", 0.4145], ["C", "1c", "2/3", "1/3", 0.906]], "relaxed_in": "r²SCAN", "starting_structure": "a calculated one from the Open Quantum Materials Database"}, "ground_state": {"method": "r²SCAN", "program": "dft", "energy_above_hull_meV_per_atom": 23, "magnetic_order": "ferromagnetic", "kind_of_order_is_decided_in_this_method": false}, "notes_on_the_results": {"notes": ["Spin–orbit coupling is added to the collinear state by second variation. In r²SCAN the spin moments within atomic spheres are Mo1 −0.09, Mo3 0.05, Cr 2.13, Ga1 −0.03, C2 −0.11 μB.", "The spins lie in the plane at right angles to c. Along c they cost 0.100 meV per magnetic atom more, so K = −0.155 MJ/m³, to within about 0.022 from the k-points and how they are summed.", "In meV per magnetic atom, the energy along a less that along c is made of −0.009 from spin–orbit coupling in second variation with smearing, −0.014 from removing the smearing and −0.077 from the dipolar fields between the atoms (without a sample's shape). Half the change in each element's spin–orbit energy is Mo −0.034, Cr +0.020, Ga +0.002, C +0.000. That splits what two elements cause together equally between them, and would add up to the first part if second order were exact. The shares leave out what removing the smearing adds, so they are at best a rough guide to which element causes the anisotropy.", "Orbital moments are means over a site's atoms, projected on orthogonalised (Löwdin) atomic orbitals, in second variation, and positive where parallel to the atom's spin.", "As a magnet it has no easy axis, and so no magnetic hardness.", "The elements' parts nearly cancel, so second variation may be far off a self-consistent result.", "The dipolar part is summed over the spin density of the run without spin–orbit coupling. It leaves out each atom's field on itself, taking an atom to be all the points that lie nearest to it. With touching spheres as the atoms, it would be −0.071 meV per magnetic atom, in place of −0.077.", "In its projected form, r²SCAN sees the spin density only along the direction that is being tested, so a tilt of the spins away from that direction has no exchange field.", "The finest k-mesh has 11,664 points. The directions' energies are summed on it by tetrahedra, which have no smearing but converge more slowly with the k-mesh. The density, the spin and orbital moments and the elements' shares have a Gaussian smearing of 0.1 eV. The PAW data and the cutoff, of 528 eV, are the defaults of the DFT code.", "The remaining notes are on the crystal's structure and ground state.", "The magnetic order is undecided, since the lowest states are too close to rank with confidence."]}, "run_times": {"this_property": ["r²SCAN single point (8 atoms, 432 k-points, spin-polarised): 28 s on 4 vCPUs (Intel Xeon).", "NumPy and SciPy, dipolar sum over the spin density: 5 s on 4 vCPUs (Intel Xeon).", "r²SCAN single point with force-theorem magnetic anisotropy, continued from the converged state, 2 runs (8 atoms, 432 k-points, spin-polarised): 7.0 min (3,456-point k-mesh for the non-self-consistent bands) and 10 min (11,664-point k-mesh for the non-self-consistent bands) on 4 vCPUs (Intel Xeon).", "Together these used 72 vCPU-minutes."]}}